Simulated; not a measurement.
{"subject": "Segregation of Pt to the coincidence interface of Cu(111) with N-terminated TiN(111)", "series": ["Guests at the coincidence interface of Cu(111) with N-terminated TiN(111), in which the guest changes", "Pt at the interfaces of Cu (fcc), in which the other material or the faces that meet changes"], "method": "Plane-wave PAW r²SCAN, at a cutoff of 570 eV, with no spin–orbit coupling, zero-point energy or entropy. The periodic cell has 147 sites and one guest for every 0.66 nm² of the interface, 8.8 Å from its images. Its size is fixed, and its second interface, whose atoms are held, is 14.0 Å away across the Cu. The learned potential PET-MAD proposed forms at the interface from 19 starts. r²SCAN relaxed 4 of those forms, mostly the likeliest to be lowest. The perfect crystal, in a cell of 108 sites, was searched likewise. The starts had the guest both on sites and in holes, and an atom that it replaces goes to the perfect crystal. A guest beside a vacancy wasn't tried, and a large one may lie lower there. Nor was it tried on the sites of the TiN or inside that, where it may lie lower. Relaxations ran to 0.015 eV/Å, looser than the program's default, on 6 k-points with a Gaussian smearing of 0.25 eV. Each energy is a single point on 36 k-points, at a smearing of 0.15 eV, with a search for lower electronic states, extrapolated to no smearing. In those the program solves a few k-points and interpolates to the rest, which isn't its default, and the search's trials take a coarser mesh. The other cells' meshes are about as dense. The other methods are such single points on r²SCAN's lowest structures, scaled to their own volume of Cu: PBEsol (480 eV, lengths × 0.9964) and RPBE (480 eV, lengths × 1.0269). Neighbours are an element's atoms up to 1.25 times as far as its nearest. A segregation energy is a form's energy less that of the guest's lowest form in the perfect crystal, so a negative one means that the interface binds it. Whether the guest would dissolve or precipitate isn't tested.", "known_errors": "In our tests on 6 cases at interfaces, twice the area moved the lowest segregation energy by 0.04 eV on average (8% of the mean size, and at most 0.11 eV), and the change in the work of separation by 0.07 eV on average (8% of the mean size, and at most 0.18 eV). Harder searches on other potentials found a form over 0.05 eV lower, in the bulk or at the interface, in none of 20 random cases, and on the faces in 4 of 20. None of those tests had a compound wire or SiO2. ", "lab_check": "Too few measurements could be compared to pass or fail our segregation energies at interfaces. Against the only one, a loosely measured enthalpy at Al's interface with Al₂O₃, r²SCAN bound the guest too weakly, by 57% of the measured size.", "clean_interface": {"method": "r²SCAN", "surface_cells_of_wire_and_partner": [4, 3], "angle_between_their_shortest_lattice_vectors_deg": 30.0, "wire_strain_percent": 0, "partner_principal_strains_percent": [-2.4, -2.4], "wire_thickness_A": 14.0, "partner_thickness_A": 8.9, "wire_atoms_in_a_full_layer": 12, "wire_atoms_added_at_the_interface": 0, "wires_outer_layers": [{"atoms": 12, "spacing_from_the_partners_first_layer_A": 1.69}], "pairs_across_the_interface": {"Cu-N": {"shortest_A": 1.9, "within_2.44_A": {"pairs_per_nm2": 31.6, "mean_A": 2.13}}, "Cu-Ti": {"shortest_A": 2.81, "within_3.5_A": {"pairs_per_nm2": 27.1, "mean_A": 3.06}}}, "work_of_separation_J_m2": 2.07, "work_of_parting_one_layer_within_the_wire_J_m2": 3.47, "found_by": "learned potentials' searches over translations and the number of the wire's atoms, with the lowest forms relaxed in r²SCAN. The orientation and termination were chosen, and the interface was kept sharp."}, "in_the_perfect_crystal": [{"form": "in place of Cu", "r²SCAN": {"site_without_the_guest": {"neighbours": "12 Cu at a mean 2.53 Å", "Voronoi_volume_A3": 11.4}, "guest_to_neighbours_A": {"Cu": [2.57, 2.57, 2.57, 2.57, 2.57, 2.58, 2.58, 2.58, 2.58, 2.58, 2.58, 2.58]}, "guest_Voronoi_volume_A3": 12.1, "largest_move_of_the_host_A": 0.05, "guest_Bader_charge_e": -0.74, "guest_Hirshfeld_moment_muB": 0.0}, "PBEsol": {"guest_Hirshfeld_moment_muB": 0.0}, "RPBE": {"guest_Hirshfeld_moment_muB": 0.0}}], "at_the_interface": [{"form": "in place of Cu, 2.9 Å from the plane (the roomiest site)", "such_places_per_nm2": 4.52, "r²SCAN": {"site_without_the_guest": {"neighbours": "12 Cu at a mean 2.53 Å", "Voronoi_volume_A3": 11.5}, "guest_to_neighbours_A": {"Cu": [2.57, 2.57, 2.57, 2.57, 2.57, 2.57, 2.57, 2.57, 2.57, 2.61, 2.61, 2.61]}, "guest_Voronoi_volume_A3": 12.2, "largest_move_of_the_host_A": 0.08, "guest_Bader_charge_e": -0.73, "guest_Hirshfeld_moment_muB": 0.0, "segregation_energy_eV": 0.01}, "PBEsol": {"guest_Hirshfeld_moment_muB": 0.0}, "RPBE": {"guest_Hirshfeld_moment_muB": 0.0}}, {"form": "in place of Cu, 2.9 Å from the plane", "such_places_per_nm2": 13.55, "r²SCAN": {"site_without_the_guest": {"neighbours": "12 Cu at a mean 2.52 Å", "Voronoi_volume_A3": 11.4}, "guest_to_neighbours_A": {"Cu": [2.5, 2.55, 2.55, 2.57, 2.57, 2.57, 2.57, 2.58, 2.59, 2.59, 2.6, 2.61]}, "guest_Voronoi_volume_A3": 12.0, "largest_move_of_the_host_A": 0.06, "guest_Bader_charge_e": -0.73, "guest_Hirshfeld_moment_muB": 0.0, "segregation_energy_eV": 0.09}}, {"form": "in place of Cu, 1.0 Å from the plane (the tightest site)", "such_places_per_nm2": 4.52, "r²SCAN": {"site_without_the_guest": {"neighbours": "1 N at a mean 1.90 Å and 9 Cu at a mean 2.50 Å", "Voronoi_volume_A3": 10.6}, "guest_to_neighbours_A": {"N": [2.01], "Cu": [2.48, 2.48, 2.48, 2.56, 2.56, 2.57, 2.59, 2.59, 2.59]}, "guest_Voronoi_volume_A3": 11.4, "largest_move_of_the_host_A": 0.12, "guest_Bader_charge_e": -0.41, "guest_Hirshfeld_moment_muB": 0.0, "segregation_energy_eV": 0.66}}, {"form": "in place of Cu, 0.8 Å from the plane", "such_places_per_nm2": 13.55, "r²SCAN": {"site_without_the_guest": {"neighbours": "2 N at a mean 2.17 Å, 9 Cu at a mean 2.53 Å and 3 Ti at a mean 3.28 Å", "Voronoi_volume_A3": 10.9}, "guest_to_neighbours_A": {"N": [2.21, 2.38], "Cu": [2.51, 2.54, 2.55, 2.55, 2.56, 2.57, 2.59, 2.6, 2.61], "Ti": [2.88, 3.56]}, "guest_Voronoi_volume_A3": 11.6, "largest_move_of_the_host_A": 0.17, "guest_Bader_charge_e": -0.32, "guest_Hirshfeld_moment_muB": 0.0, "segregation_energy_eV": 0.97}}], "lowest_form": {"segregation_energy_eV": {"r²SCAN": 0.01, "PBEsol": -0.01, "RPBE": -0.02}, "agreement": "In r²SCAN, PBEsol and RPBE the value is within 0.05 eV of zero."}, "cohesion": {"method": "The cell is parted between its two materials by 13 Å of vacuum, with a dipole correction, and relaxed. The change in the work of separation is the guest's energy on the faces less that in its lowest form at the interface (Rice and Wang's measure), so a positive one strengthens it and a negative one embrittles it. This is ideal brittle parting, with no plasticity, and it matters only as far as the guest gathers there. r²SCAN relaxed 5 forms on the faces, all but one from the potential. The two materials stay joined at the cell's second interface.", "lab_check": "This sort missed its lab check, of the sign of a guest's effect on adhesion. With the guest in the lowest form that counted on either face, r²SCAN (in some cases r²SCAN+rVV10) had the right sign in 12 of 13 cases where it lowers a measured adhesion, and in 6 of 11 where it raises one (3 of 11 before we found values on oxides' faces unsound, and stopped counting them). With the guest kept on the wire's face those were 9 of 13 and 9 of 11. Most of the measurements are loose, and a bare face can be far more reactive than a real one.", "with_the_guest_on_the_face_of_the_wire": {"form": "in place of Cu, in the outermost plane of the face of Cu", "r²SCAN": {"site_without_the_guest": {"neighbours": "9 Cu at a mean 2.52 Å"}, "guest_to_neighbours_A": {"Cu": [2.56, 2.56, 2.56, 2.56, 2.56, 2.56, 2.57, 2.57, 2.58]}, "largest_move_of_the_host_A": 0.05, "guest_Bader_charge_e": -0.7, "guest_Hirshfeld_moment_muB": 0.0, "change_in_work_function_eV": 0.06, "segregation_energy_eV": -0.17}, "PBEsol": {"guest_Hirshfeld_moment_muB": 0.0}, "RPBE": {"guest_Hirshfeld_moment_muB": 0.0}, "change_in_work_of_separation_eV_per_guest": {"r²SCAN": -0.18, "PBEsol": -0.11, "RPBE": -0.06}, "at_this_coverage": {"r²SCAN": {"J_m2": -0.04, "percent_of_the_clean_work": -2.1}}, "agreement": "The methods agree on the sign. In r²SCAN, PBEsol and RPBE it lowers the work of separation of the interface. They span 0.12 eV, or 67% of the largest."}, "with_the_guest_on_the_face_of_the_other_material": {"form": "added, 1.2 Å beyond the outermost plane of the face of TiN", "r²SCAN": {"guest_to_neighbours_A": {"N": [2.07, 2.07, 2.07], "Ti": [2.71, 2.71, 2.71]}, "largest_move_of_the_host_A": 0.09, "guest_Bader_charge_e": 0.63, "guest_Hirshfeld_moment_muB": 0.88, "change_in_work_function_eV": -1.65, "segregation_energy_eV": 2.84}, "PBEsol": {"guest_Hirshfeld_moment_muB": 0.58}, "RPBE": {"guest_Hirshfeld_moment_muB": 0.67}, "change_in_work_of_separation_eV_per_guest": {"r²SCAN": 2.83, "RPBE": 2.7}, "at_this_coverage": {"r²SCAN": {"J_m2": 0.68, "percent_of_the_clean_work": 33.0}}}}, "structure": {"about": "The lowest form at the interface, relaxed in r²SCAN, in Å, from the guest outwards. The interface is normal to z.", "cell": [[7.585, 4.379, 0.0], [-7.585, 4.379, 0.0], [0.0, 0.0, 22.909]], "atoms": "Pt 0.00 0.00 0.00; Cu -1.27 2.23 -0.08; Cu 2.57 -0.02 -0.08; Cu -1.29 -2.22 -0.08; Cu 0.02 1.50 2.09; Cu 1.29 -0.77 2.09; Cu -1.31 -0.73 2.09; Cu 1.28 2.23 -0.07; Cu -2.57 -0.02 -0.07; Cu 1.30 -2.22 -0.07; Cu 1.28 0.74 -2.15; Cu -1.28 0.74 -2.15; Cu 0.00 -1.48 -2.15; Cu -2.53 1.46 1.88; Cu 2.53 1.46 1.88; Cu 0.00 -2.92 1.88; Cu 0.00 2.92 -2.15; Cu -2.53 -1.46 -2.15; Cu 2.53 -1.46 -2.15; N 0.00 -0.01 3.67; Cu 3.80 -0.72 2.02; Cu 0.00 4.37 -0.08; Cu -3.79 -2.19 -0.08; Cu 3.79 -2.18 -0.08; Cu -3.82 -0.76 2.02; Cu -3.80 0.73 -2.14; Cu 3.80 0.73 -2.14; Cu -1.27 -0.73 -4.20; Cu 0.00 1.46 -4.20; Cu 1.26 -0.73 -4.20; N 0.00 2.91 3.63; N -2.53 -1.46 3.63; N 2.53 -1.47 3.63; N -2.53 1.45 3.77; N 2.53 1.45 3.77; N 0.00 -2.92 3.77; Ti 0.84 1.45 4.73; Ti -1.68 -0.01 4.73; Ti 0.84 -1.46 4.73; Cu 5.06 0.00 -0.04; Cu -5.06 0.00 -0.04; Cu 2.53 1.46 -4.20; Cu -2.53 1.46 -4.20; Cu 0.00 -2.92 -4.20; Cu -5.02 1.45 2.02; Cu 5.07 1.45 2.02; Cu -5.05 -1.45 -2.14; Cu 5.05 -1.45 -2.14; Cu 1.26 3.64 -4.20; Cu -1.27 3.64 -4.20; Cu 3.79 -0.73 -4.20; Cu 2.52 -2.92 -4.20; Cu -3.79 -0.73 -4.20; Cu -2.53 -2.92 -4.20; Ti -1.68 2.92 4.71; Ti 3.37 -0.01 4.71; Ti -1.69 -2.92 4.71; N -5.06 -0.01 3.64; N 5.06 -0.01 3.64; Cu 0.00 0.00 -6.25; N -0.84 1.46 6.04; N 1.69 -0.01 6.04; N -0.85 -1.47 6.04; Ti -4.21 -1.46 4.71; Ti -4.22 1.46 4.71; Cu 6.31 -0.73 2.02; Cu -6.33 -0.69 2.02; Cu -6.32 0.72 -2.14; Cu 6.32 0.72 -2.14; Cu 2.52 -0.01 -6.26; Cu 1.26 2.19 -6.26; Cu -1.26 2.19 -6.27; Cu -2.53 -0.01 -6.26; Cu -1.27 -2.19 -6.26; Cu 1.26 -2.19 -6.26; N 1.68 2.92 6.04; N -3.37 -0.01 6.04; N 1.69 -2.93 6.04; Ti 0.00 -0.01 7.27; N 4.21 -1.46 6.03; N 4.22 1.46 6.04; Cu 0.00 4.37 -6.26; Cu 3.79 -2.19 -6.26; Cu 3.79 2.19 -6.26; Ti 0.00 2.92 7.27; Ti 2.53 1.46 7.27; Ti 2.53 -1.46 7.27; Ti -2.53 1.46 7.27; Ti -2.53 -1.47 7.27; Ti 0.00 -2.93 7.27; Cu 5.05 0.00 -6.24; Cu -5.06 0.00 -6.24; Ti -6.74 -0.01 4.71; Cu 1.25 0.73 -8.31; Cu -1.26 0.71 -8.31; Cu 0.00 -1.45 -8.31; N 0.84 1.46 8.49; N -1.69 -0.01 8.49; N 0.84 -1.46 8.49; Cu 0.00 2.91 -8.36; Ti 5.06 -0.01 7.26; Cu 2.52 -1.46 -8.36; Cu -2.53 -1.46 -8.36; Ti -5.06 0.00 7.27; N 6.74 -0.01 6.03; N -1.69 2.92 8.49; N 3.37 -0.01 8.49; N -1.69 -2.92 8.49; Cu 3.80 0.71 -8.31; Cu -3.81 0.72 -8.31; N -4.21 -1.46 8.49; N -4.22 1.46 8.49; Cu -5.05 -1.45 -8.31; Cu 5.06 -1.45 -8.31; Ti 1.68 -0.01 9.82; Ti -0.84 1.46 9.82; Ti -0.85 -1.46 9.82; Ti 1.68 2.92 9.82; Ti 1.69 -2.92 9.82; Ti -3.38 -0.01 9.82; Cu 6.30 0.73 -8.31; Cu -6.32 0.71 -8.31; Cu -0.03 1.46 -10.40; Cu 1.27 -0.71 -10.40; Cu -1.26 -0.76 -10.40; Cu 2.53 1.46 -10.25; Cu -2.53 1.46 -10.25; Cu 0.00 -2.92 -10.25; Ti 4.21 -1.46 9.82; Ti 4.22 1.46 9.82; N -6.74 -0.01 8.49; N 0.00 0.00 10.90; Cu 1.27 3.62 -10.40; Cu 2.50 -2.92 -10.40; Cu -3.78 -0.71 -10.40; Cu 3.80 -0.76 -10.40; N 2.53 1.46 10.76; N -2.53 1.46 10.76; N 0.00 -2.92 10.76; N 0.00 2.92 10.89; N 2.53 -1.46 10.89; N -2.53 -1.46 10.89; Cu 5.03 1.46 -10.40; Ti 6.74 -0.01 9.82; N 5.05 0.00 10.90; N -5.06 0.00 10.90; Cu 6.33 -0.71 -10.40"}, "run_times": ["relaxations with the learned potential PET-MAD, which propose the guest's sites, 3 runs (108 to 147 atoms): 122 to 289 s each on 16 vCPUs (AMD EPYC, Intel Xeon).", "r²SCAN relaxation, 10 runs (108 to 147 atoms): 110 to 1,784 s each on 8 vCPUs (AMD EPYC, Intel Xeon).", "r²SCAN single point, with a search for lower electronic states, in the DFT code, 7 runs (108 to 148 atoms): 41 to 154 s each on one H100.", "PBEsol stresses of the perfect crystal, for its lattice, in the DFT code (1 atoms): 4 s on 16 vCPUs (AMD EPYC).", "PBEsol single point, with a search for lower electronic states, in the DFT code, 8 runs (108 to 148 atoms): 21 to 59 s each on one H100.", "RPBE stresses of the perfect crystal, for its lattice, in the DFT code (1 atoms): 5 s on 16 vCPUs (AMD EPYC).", "RPBE single point, with a search for lower electronic states, in the DFT code, 8 runs (108 to 148 atoms): 23 to 51 s each on one H100.", "r²SCAN single point, with a search for lower electronic states, in the DFT code, 5 runs (147 atoms): 909 to 2,471 s each on 16 vCPUs (AMD EPYC, Intel Xeon).", "r²SCAN relaxation, 9 runs (147 to 148 atoms): 16 to 47 s each on one H100."]}